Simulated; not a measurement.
{"formula": "TaCo2", "space_group": "Fd-3m", "property": "surface energy and work function", "of": {"face": "(1 0 0)", "termination": "half a plane of Ta, with 2 Co at 0.84 Å beneath it as cut"}, "method": {"name": "r²SCAN on a slab", "program": "dft", "known_error": "In our r²SCAN tests on four faces of Fe and Ni, work functions were 0.25 to 1.0 eV too low, and Fe's mean surface energy matched measurement; other magnets' are untested."}, "notes": ["The slab was started in the crystal's magnetic order, and no other was tried at the face.", "The surface stress is rough: in our test on one face of a metal, it went from 0.8 to 1.9 N/m with the mesh and the thickness.", "The moments are sizes, for each element's outermost atoms, however deep those lie. Each is within a sphere whose radius is about 0.4 of its atom's shortest bond, so a change in that bond at the face changes the value by that alone.", "The cut leaves half of one plane on each side, and a face that ends in a whole plane can have very different values.", "The cut breaks 43.8 Ta–Co (2.80 Å), 17.5 Co–Co (2.39 Å) and 8.8 Ta–Ta (2.92 Å) bonds per nm², for the two new faces together.", "The slab is bare and stoichiometric. A learned potential (PET-OMat) chose its cut and starting positions, from which r²SCAN relaxed it. A reconstruction may have been missed, and no other thickness was tried.", "The values leave out spin–orbit coupling.", "The remaining notes are on the crystal's structure and ground state.", "A real form can lie above another if it is made at high pressure or temperature. DFT can also misrank two forms, as r²SCAN puts rutile above anatase, and hcp Co above bcc.", "r²SCAN puts the magnetic metals Cr, Fe and Co too low in energy beside many of their compounds, so one that has been made can seem unstable, most of all where that element is among its competing phases.", "r²SCAN can give a metal moments that are too large, or that the real one lacks, and can choose the wrong order."], "caution": "The crystal's structure or ground state is in some doubt; see the notes after the results.", "values": {"surface_energy_J_per_m2": 3.01, "work_function_eV": 4.21, "tensile_surface_stress_averaged_over_directions_N_per_m": 2.4, "outer_atoms_move_out_from_slab_middle_A": {"Ta": -0.44}, "moment_within_spheres_of_topmost_atoms_μB": {"Co": 1.73}, "their_moment_within_spheres_in_the_crystal_μB": {"Co": 1.52}}, "structure": {"origin_choice": 2, "cell": {"a": 6.754}, "sites": [["Ta", "8a", 0.125, 0.125, 0.125], ["Co", "16d", 0.5, 0.5, 0.5]], "relaxed_in": "r²SCAN", "starting_structure": "a measured one from the Crystallography Open Database", "slab": {"atoms": 48, "thickness_A": 13.5, "surface_cell": {"a": 6.75, "b": 6.75, "gamma": 90.0}}}, "ground_state": {"method": "r²SCAN", "program": "dft", "energy_above_hull_meV_per_atom": 34, "magnetic_order": "ferromagnetic"}, "notes_on_the_results": {"notes": ["Another cut of this face gives 2.95 J/m², as the mean of its two sides.", "The remaining notes are on the crystal's structure and ground state.", "Another structure of this formula, one built by analogy in space group I4/mmm, lies 12 meV per atom below the crystal."]}, "run_times": {"this_property": ["The learned potential PET-OMat, first guess at the structure, which DFT may not use (6 atoms): 10 s on 4 vCPUs (AMD EPYC).", "The learned potential PET-OMat, screening and relaxations of candidate slabs, 3 runs (at most 96 atoms): from 33 s (1 face) to 2.6 min (7 faces) on 16 vCPUs, summing to 3.8 min.", "r²SCAN relaxation in a fixed cell, 6 runs (spin-polarised, cell with vacuum): from 3.2 min (18 atoms, 64 k-points, 6 steps) to 3.1 h (60 atoms, 24 k-points, 10 steps) on 16 vCPUs, summing to 6.9 h.", "r²SCAN single point, 5 runs (spin-polarised): from 4.0 min (12 atoms, 1,280 k-points) to 24 min (48 atoms, 64 k-points, cell with vacuum) on 16 vCPUs, summing to 53 min.", "r²SCAN single point, 2 runs (6 atoms, spin-polarised): 3.6 min (2,448 k-points) and 4.0 min (2,880 k-points) on 4 vCPUs (AMD EPYC).", "r²SCAN single point, 4 runs (spin-polarised): from 7.2 min (6 atoms, 2,688 k-points) to 44 min (30 atoms, 96 k-points, cell with vacuum) on 32 vCPUs, summing to 1.9 h.", "r²SCAN single point, with its SCF unconverged, 3 runs (spin-polarised): from 12 min (6 atoms, 2,688 k-points) to 41 min (30 atoms, 96 k-points, cell with vacuum) on 16 vCPUs (Intel Xeon), summing to 93 min.", "r²SCAN single point, with its SCF unconverged (60 atoms, 48 k-points, spin-polarised, cell with vacuum): 39 min on 32 vCPUs (AMD EPYC).", "r²SCAN single point, out of memory (60 atoms, 48 k-points, spin-polarised, cell with vacuum): 2 s on 32 vCPUs (Intel Xeon).", "Together these used 232 vCPU-hours.", "These runs were for 6 cuts of its faces together."]}}